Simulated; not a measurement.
{"formula": "CaMgSi2O6", "space_group": "C2/c", "property": "the electronic and static permittivities, Born charges and optical vibrations at Γ", "method": {"name": "the dielectric response, starting from the crystal as relaxed in revPBE+D3", "program": "our DFT code", "run_in": "revPBE+D3", "as_run": ["Our DFT code calculated the response to a field and the vibrations at Γ by perturbation theory in revPBE+D3, for the relaxed crystal."], "by_quantity": ["birefringence: revPBE+D3, of the electrons alone, at long wavelengths; in size", "refractive index: revPBE+D3, of the electrons alone, at long wavelengths"], "in_general": "Perturbation theory gives the electronic permittivity and, except in most magnets, the Born charges. Where it can't take the ground state's functional, another stands in. Harmonic vibrations give the ions' part. Against measurements, r²SCAN's electronic permittivity was typically 5% off (HSE06's 2%), at worst 31% high or 66% low, and the top frequency 3%. Across 120 crystals, r²SCAN's static permittivity was typically 4% off below 20, and 21% above. Our DFT code gives the electrons' response and force constants. A repeat uses VASP. Our own scripts take slopes where runs give only forces or Berry phases, impose symmetry and sum rules, find the modes, and apply Gonze and Lee's formulas."}, "notes": ["Our DFT code calculated the response to a field and the vibrations at Γ by perturbation theory in revPBE+D3, for the relaxed crystal."], "values": {"electronic_permittivity": 3.01, "static_permittivity": 8.4, "refractive_index": 1.734, "birefringence": 0.042, "lowest_optical_vibration_at_Γ_in_cm⁻¹": 114, "highest_vibration_at_Γ_without_the_longitudinal_shift_in_cm⁻¹": 1046, "highest_vibration_at_Γ_with_the_longitudinal_shift_in_cm⁻¹": 1110}, "structure": {"cell": {"a": 9.772, "b": 8.908, "c": 5.263, "beta": 105.64}, "sites": [["Ca", "4e", 0, 0.1978, 0.25], ["Mg", "4e", 0, 0.5914, 0.25], ["Si", "8f", 0.2138, 0.0944, 0.7702], ["O", "8f", 0.115, 0.4116, 0.1424], ["O", "8f", 0.1389, 0.2521, 0.6766], ["O", "8f", 0.1481, 0.0208, 0.0075]], "relaxed_in": "revPBE+D3", "starting_structure": "a measured one from the Crystallography Open Database"}, "notes_on_the_results": {"notes": ["Electronic permittivity ε∞, with the ions held: 2.99 along b, and from 2.94 to 3.09 in the plane of a and c, with a mean of 3.01. Well below the gap and above the vibrations, the mean gives a refractive index of 1.734, and the birefringence is 0.042.", "Born charges in e, as means over directions: Ca +2.47, Mg +2.16, Si +3.15, O1 −1.79 (principal values −2.23, −1.62 and −1.53), O2 −1.78 (principal values −2.21, −1.76 and −1.37), O3 −1.89 (principal values −2.82, −1.45 and −1.40).", "Static permittivity, with the ions free and the cell held: 7.65 along b, and from 7.96 to 9.59 in the plane of a and c, with a mean of 8.40. Of the 5.39 that the ions add to the mean, 1.01 comes from the vibration at 135 cm⁻¹ (kinetic energy 54% Ca and 34% O), 0.75 from that at 434 cm⁻¹ (63% O, 20% Mg and 17% Si) and 0.48 from that at 296 cm⁻¹ (43% O, 41% Mg and 13% Si). The polar vibrations' mean frequency, weighted by what each adds and taken over inverse squares, is 239 cm⁻¹.", "Optical vibrations at Γ, without the longitudinal shift, run from 114 to 1046 cm⁻¹, and number 57. The lowest one's kinetic energy is 70% Ca, 15% Si and 13% O, and the highest one's 57% O and 43% Si. With the field that a long polar wave brings, the highest frequency in any direction is 1110 cm⁻¹."]}, "run_times": {"this_calculation": ["Our DFT code, revPBE+D3 DFPT Γ-point phonons, permittivity and Born charges with their ground state (20 atoms, 45 k-points): 83 s on 16 vCPUs (AMD EPYC)."]}}